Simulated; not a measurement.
{"formula": "AgVP2O7", "space_group": "P2_1/c", "property": "refractive index and optical absorption", "method": {"name": "r²SCAN+U by independent particles, moved to HSE06's gap, without excitons, local fields, phonons or spin–orbit coupling", "program": "dft", "known_error": "We have no test on magnets, and in our tests on 54 other crystals with direct gaps over 1.2 eV, it missed the refractive index measured below the gap by 3% on average."}, "notes": ["In a magnet one shift for all transitions is crude, and those within an ion's own shell, which colour many such crystals, are missing.", "The onsets share the error of HSE06's gap. In our tests on seven magnetic oxides of Ti or V, HSE06's gap was 0.9 to 2.2 eV wider than the measured one.", "Coordinates of k are in the reciprocal axes of the conventional cell.", "The remaining notes are on the crystal's structure and ground state.", "In our tests on oxides, the gap in r²SCAN with a U missed measured ones by 0.5 eV on average, and was about as often too wide as too narrow.", "r²SCAN+U can choose the wrong magnetic order, or give one to a crystal that really has none."], "structure": {"cell": {"a": 7.354, "b": 8.051, "c": 9.603, "beta": 111.98}, "sites": [["Ag", "4e", 0.203, 0.0281, 0.1855], ["V", "4e", 0.2386, 0.0071, 0.7491], ["P", "4e", 0.1747, 0.7077, 0.953], ["P", "4e", 0.4245, 0.2455, 0.0431], ["O", "4e", 0.0346, 0.586, 0.8441], ["O", "4e", 0.1396, 0.6121, 0.4003], ["O", "4e", 0.1873, 0.693, 0.1141], ["O", "4e", 0.318, 0.2047, 0.8778], ["O", "4e", 0.3087, 0.1366, 0.5974], ["O", "4e", 0.3807, 0.6543, 0.9443], ["O", "4e", 0.4913, 0.0898, 0.1416]], "relaxed_in": "r²SCAN+U (U = 1 eV on V)", "starting_structure": "a calculated one from the Materials Project"}, "values": {"refractive_index_at_long_wavelengths": 1.77, "electronic_permittivity": 3.12, "refractive_index_at_589_nm": 1.79, "refractive_index_at_589_nm_by_polarisation": {"at 24° from a": 1.77, "along b": 1.8, "at 46° from c": 1.81}, "birefringence_at_long_wavelengths": 0.034, "birefringence_at_589_nm": 0.041, "abbe_number": 34, "onset_of_direct_absorption_at_1_per_μm_eV": 3.29, "onset_above_band_gap_eV": 0.07, "onset_of_direct_absorption_at_10_per_μm_eV": 5.61, "direct_absorption_at_589_nm_per_μm": 0, "efficiency_of_an_ideal_solar_cell_0.5_μm_thick_by_direct_absorption_percent": 1.9}, "ground_state": {"method": "r²SCAN+U", "program": "dft", "energy_above_hull_meV_per_atom": 0, "magnetic_order": "ferromagnetic"}, "notes_on_the_results": {"notes": ["Every transition is moved up by 1.60 eV, which makes the least direct gap 3.24 eV, as in HSE06. The band gap in HSE06 is 3.22 eV, and without phonons nothing is absorbed between the two.", "The transition across r²SCAN+U's least direct gap, at a point near k = (0.15, 0, −0.29), is forbidden or nearly so: its Kane energy 2|p|²/m is under 0.01 eV. No transition at that point up to 3.0 eV higher has a mean Kane energy of 1 eV.", "The polarisations' onsets lie close together: their spread, from where one reaches 1 per μm to where all do, is 0.03 eV.", "Up to 10 eV, the mean ε₂, smoothed, has peaks of 0.44 at 3.5 eV, 0.47 at 5.0 eV and 0.98 at 6.2 eV."]}, "run_times": {"this_property": ["HSE06 single point with band energies (44 atoms, 20 k-points, bands at 8 k-points, spin-polarised): 2.6 min on 32 vCPUs (AMD EPYC).", "r²SCAN+U single point with independent-particle optics, 2 runs (44 atoms, 72 k-points, spin-polarised): 2.3 min (1 k-point for the optics, 80 empty bands) and 74 min (139 empty bands) on 16 vCPUs (AMD EPYC).", "Together these used 22 vCPU-hours."]}}